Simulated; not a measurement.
{"formula": "HgZnSe2", "space_group": "Pna2_1", "property": "point defect", "of": {"defect": "Hg vacancy"}, "method": {"name": "HSE06 supercell at one k-point, with the atoms held where r²SCAN+rVV10 left them after a search in PBEsol, and corrected for its size", "program": "VASP 6.6.1, with our DFT code for the band gap and the permittivities, and pydefect 0.10.1 for the correction", "known_error": "This sort of defect wasn't checked systematically, but donors' levels deeper than 0.1 eV were 0.3 eV from measured ones on average, and anion vacancies' 0.5 eV."}, "notes": ["Charges from +4 to −2 were calculated, in a supercell of 48 atoms whose images lie 9.9 Å apart. There, at one mean-value k-point, away from Γ, VASP relaxed 38 defect structures with PBEsol, and then, with r²SCAN+rVV10, the best at each charge that the defect held. A relaxation stops, often at its first step in the second functional, once it is predicted to gain under 4 meV more in the first or 8 meV in the second, and that gain is counted. One that runs out of steps may have up to 50 meV left. The size correction (after Kumagai and Oba) uses a static permittivity of 13.9 to 15.2 by axis.", "At a charge of 0 or above, the vacancy's holes can bond the anions around it in many ways. So further starting structures brought those anions together, or moved one towards the empty site. The most promising new structures, if any, were also relaxed in r²SCAN+rVV10, and count where it finds them clearly lower. A still lower one isn't ruled out.", "Only the nearest neighbours are listed, so longer bonds may be left out.", "The remaining notes are on the crystal's structure and ground state.", "Without spin–orbit coupling, a narrow gap in r²SCAN+rVV10 of a compound of Sb, Te, Hg or Tl can be too wide as well as too narrow."], "caution": "Some of these results are doubtful; see the notes after them.", "values": {"host_band_gap_eV": 1.07, "stable_charges": [2, 0, -2], "further_charges_may_be_stable": true, "transition_levels": [{"charges": "+2/0", "above_valence_band_eV": 0.33, "below_conduction_band_eV": 0.74}, {"charges": "0/-2", "above_valence_band_eV": null, "below_conduction_band_eV": null}]}, "structure": {"cell": {"a": 7.162, "b": 8.323, "c": 6.83}, "sites": [["Hg", "4a", 0.0875, 0.1241, 0], ["Zn", "4a", 0.0788, 0.6255, 0.0027], ["Se", "4a", 0.0678, 0.6113, 0.6452], ["Se", "4a", 0.0963, 0.1387, 0.6113]], "relaxed_in": "r²SCAN+rVV10", "starting_structure": "a calculated one from the Alexandria database"}, "ground_state": {"method": "r²SCAN+rVV10", "program": "our DFT code", "energy_above_hull_meV_per_atom": 20, "magnetic_order": "none"}, "notes_on_the_results": {"notes": ["VASP then ran HSE06 on seven of the defect's structures and on the perfect cell, with the atoms held. Those are the states that were stable in r²SCAN or might become so, and the hybrid hasn't tested any other charge. The valence-band top is the perfect cell's highest level, moved by r²SCAN's step from its k-point to the true top, and the gap of 1.1 eV is HSE06's by our DFT code. These values leave out spin–orbit coupling, which narrows the ground state's gap by 0.10 eV.", "A hybrid can put a charge's structures and spins in another order than r²SCAN+rVV10 does, and tends to favour bonds between anions. So any other one that r²SCAN+rVV10 had relaxed was to be repeated too, if by r²SCAN+rVV10's differences of energy it would come within 0.2 eV of being stable in HSE06, within 0.5 eV at a charge that HSE06 hadn't yet run, or within 0.8 eV where it has more such bonds than r²SCAN+rVV10's choice. That added one run, at a charge of +2, but that changes none of the stable states.", "As the Fermi level rises through the gap, the defect's charge goes from +2 to 0, then −2. (+2/0) lies 0.33 eV above the valence-band top and 0.74 eV below the conduction-band bottom. It takes more than one electron at once, but a charge between may be stable, so a negative U isn't shown.", "At a charge of −2, its 4 nearest Se (at first 2.66 Å away) move about 0.25 Å inwards. At a charge of 0, one Se atom nearby moves 1.1 Å towards the site, and then has 1 Se at 2.43 Å, 1 Zn at 2.50 Å and 1 Hg at 2.70 Å, while one other Se atom moves 0.8 Å towards the site. At a charge of +2, one Se atom nearby moves 2.3 Å, into the empty site, and then has 2 Se at 2.39 Å.", "Another form of this crystal is 3 meV per atom lower, so this one may be unstable to a distortion that this supercell can't hold.", "Separate calculations, on this crystal or similar ones, suggest that, at a charge of +4, +3, +2 or 0, the vacancy may have a lower structure than this search found. So the values that this is estimated to change most aren't given, and others may be off by some tenths of an eV. The other values and notes are for the structures that were found, which may persist behind a barrier that wasn't calculated."]}, "run_times": {"this_property": ["Our DFT code, r²SCAN single point, 2 runs (16 atoms): 31 s (36 k-points) and 46 s (96 k-points) on 4 vCPUs (AMD EPYC).", "Our DFT code, r²SCAN single point with band energies (16 atoms, 72 k-points, bands at 93 k-points): 37 s on 16 vCPUs (AMD EPYC).", "Our DFT code, r²SCAN single point with band energies, 2 runs (16 atoms, bands at 4 k-points): 30 s (54 k-points) and 61 s (72 k-points) on 4 vCPUs (AMD EPYC).", "Our DFT code, HSE06 single point (16 atoms, 54 k-points): 2.6 min on 32 vCPUs (AMD EPYC).", "Our DFT code, r²SCAN DFPT Γ-point phonons, permittivity and Born charges with their ground state (16 atoms, 96 k-points, further k-points of its own for the field's response): 5.2 min on 16 vCPUs (AMD EPYC).", "pydefect, finite-size charge corrections, 45 runs: 2 to 3 s each on 4 vCPUs (AMD EPYC), summing to 98 s.", "Its runs, timed or not, include those on the perfect crystal, and the semilocal search for the defect's structures."]}}